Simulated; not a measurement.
{"material": "amorphous SiO₂/largely crystalline HfO₂ with an oxide layer of 75% Nb and 25% Zr", "family": "dipole layers between amorphous silica and largely crystalline hafnia", "design": {"dopant": "Nb", "codopant": "Zr", "share": 25}, "added_cations_1e14_per_cm2": {"Nb": 5.44, "Zr": 1.81}, "method": "Learned potentials made this structure. NEP89 quenched the two films, and PET-MAD relaxed them, and then, with every mass set to 25 u, melted the middle of the stack at 5000 K, held it at 3200 K for 4.5 ps, cooled it to 1400 K in 9 ps and then to 100 K, and relaxed it. r²SCAN at 500 eV (PAW, Γ point, dipole correction) then relaxed it for up to 12 steps, towards 0.12 eV/Å. Atoms tagged 0 stayed where the potentials put them, and those tagged 2 moved as one body. The undoped stacks' and crystalline oxides' values were calculated beforehand in the DFT code, with the same PAW files. A threshold shift is the vacuum step of a blank, which is the same stack with a layer of HfO₂, less this stack's.", "check_against_measurements": "This method missed its check: for six elements, differences between mean shifts were 0.32 V off, where 0.25 was allowed and predicting no change gives 0.44. That supports a large change's direction, and not its size. The other quantities are unchecked. No measured shift was compared for Nb. No measured shift was compared for Zr.", "limits": "There is no silicon channel, gate metal or fixed charge, and the layer was put at the interface by hand. The potentials have no explicit long-range electrostatics. PET-MAD's energies favour large dipoles more than r²SCAN's do, so it probably exaggerates differences between layers. The slab's free faces can set its gap. The melt's height is fixed by an assumed volume for each oxide, which the added thickness mostly repeats.", "note": "This is one small glass. Its step scatters from glass to glass by 0.6 to 1.2 V, depending on the layer, so only the mean of many is a prediction. A state's shares are as the DFT code divides it among the atoms, and another division would give other shares.", "zero_of_the_shifts": "The blank only adds HfO₂ to HfO₂, which should shift nothing, yet its vacuum step lies 0.26 ± 0.05 V from that of the stack with no layer, for an unknown cause. So the zero of these shifts is unsure by about that much, and those from the blank were mostly more negative than the measured ones. This layer's mean shift is negative from the blank and positive from the stack with no layer, so the calculation doesn't show which way it moves a threshold.", "threshold_shift_of_all_cells_V": {"mean": -0.156, "standard_error": 0.06, "cells": 126, "mean_from_the_stack_with_no_layer": 0.112}, "r2SCAN": {"vacuum_step_hafnia_less_silica_eV": -0.668, "slab_gap_eV": 3.554, "highest_filled_state_shares": {"O": 0.94, "Si": 0.0, "Hf": 0.03, "Nb": 0.02, "Zr": 0.01}, "lowest_empty_state_shares": {"O": 0.3, "Si": 0.01, "Hf": 0.02, "Nb": 0.65, "Zr": 0.03}, "threshold_shift_V": -1.335, "largest_force_left_eV_per_angstrom": 0.099, "dopants": {"Nb": {"effective_coordination_number": 4.73, "oxygen_bond_angstrom": 1.919, "share_of_its_oxygens_on_Si": 0.33, "share_of_its_oxygens_on_Hf": 0.37}, "Zr": {"effective_coordination_number": 5.87, "oxygen_bond_angstrom": 2.107, "share_of_its_oxygens_on_Si": 0.31, "share_of_its_oxygens_on_Hf": 0.54}}, "Si_O_Si_bridges": 41, "oxygens_on_one_Si": 13, "O_O_bonds": 0}, "structure_from_the_learned_potentials": {"cell_angstrom": [10.5, 10.5, 30.0], "elements": "O O Si O Si Si Si O O O O Si O O O O O O O Si O Si O Si O Si Si O O Si O Si O O O O O Si O O Si O Si Si O O Si O O O O Si Si O O O Si O Si O O O O O O O O Si O Si Si O Hf O O Hf O Hf O O Hf O Hf O O O O O Hf Hf O O Hf O O O O Hf O O Hf O O O O O O O Hf Hf O O O O Hf O Hf O Hf Hf O O Hf Hf Hf O O Hf O O Hf O Hf O O O O Hf O Hf O O O O O Nb O Nb O O Zr Nb O O Nb Nb O O O O O O O Nb O O O Zr O O O", "tags": "011100011011011010010101011011011011110001000101111110110001100010011101221111111222212112211211212112111122122121222221122211212222211122112121111111111111111111111111111", "positions_angstrom": [[1.367, 3.552, 9.087], [10.338, 4.776, 10.927], [6.907, 4.864, 9.629], [2.847, 3.982, 14.113], [2.68, 0.043, 7.292], [1.785, 3.06, 7.591], [7.221, 2.867, 5.976], [5.828, 0.446, 14.032], [8.957, 9.779, 11.026], [1.906, 1.447, 7.524], [6.712, 8.402, 11.005], [3.959, 8.444, 12.252], [5.672, 4.278, 8.679], [8.444, 9.216, 14.072], [5.113, 7.387, 12.688], [3.459, 10.0, 8.638], [3.389, 1.082, 15.309], [0.466, 3.497, 6.666], [2.461, 7.602, 8.617], [2.796, 1.452, 16.781], [6.526, 1.433, 5.574], [1.137, 7.922, 13.373], [8.234, 2.994, 7.328], [7.372, 9.824, 10.664], [9.153, 5.465, 6.598], [6.412, 7.028, 11.782], [0.463, 1.257, 12.387], [6.089, 9.77, 6.808], [6.516, 0.523, 11.431], [5.268, 0.729, 12.541], [8.081, 5.749, 8.916], [0.019, 9.317, 10.929], [1.733, 1.818, 13.152], [5.876, 3.805, 6.189], [9.805, 0.414, 15.834], [0.349, 8.026, 11.894], [6.179, 5.797, 10.743], [1.049, 3.7, 10.646], [10.291, 7.312, 7.911], [7.688, 7.738, 7.386], [4.943, 3.433, 7.499], [9.742, 0.854, 13.317], [8.811, 6.591, 7.719], [9.366, 3.856, 6.446], [3.839, 0.305, 6.144], [3.655, 8.141, 10.708], [5.399, 0.698, 6.541], [2.382, 3.64, 11.517], [8.696, 3.694, 12.962], [7.659, 6.719, 12.73], [2.705, 8.157, 13.168], [8.899, 4.115, 14.557], [9.121, 3.774, 11.442], [5.242, 8.067, 8.598], [7.843, 3.746, 10.458], [10.179, 3.354, 15.176], [3.756, 8.474, 9.17], [8.5, 3.417, 5.056], [6.584, 8.789, 7.976], [4.25, 10.02, 12.259], [9.178, 5.687, 14.547], [1.533, 9.385, 6.995], [3.312, 3.668, 7.289], [7.314, 9.8, 9.025], [3.107, 6.291, 15.988], [0.505, 9.265, 9.388], [5.182, 1.82, 7.731], [9.741, 10.131, 14.435], [10.399, 2.487, 11.284], [2.94, 2.893, 12.938], [1.046, 8.33, 8.174], [0.929, 0.06, 11.446], [8.401, 9.639, 23.41], [4.903, 0.575, 24.937], [9.623, 7.805, 15.802], [1.337, 0.124, 19.535], [1.457, 9.34, 21.253], [4.715, 5.355, 19.218], [8.42, 9.352, 21.194], [4.817, 9.345, 21.256], [10.064, 2.662, 20.813], [10.148, 5.507, 23.128], [1.396, 4.388, 23.414], [3.151, 0.251, 23.125], [3.149, 5.499, 23.119], [10.048, 1.172, 19.059], [10.151, 0.256, 23.117], [8.658, 2.715, 17.364], [1.383, 5.206, 19.556], [6.65, 6.975, 24.51], [1.398, 0.573, 24.938], [4.758, 6.78, 20.919], [4.88, 0.127, 19.543], [1.396, 3.015, 24.888], [1.559, 0.602, 17.482], [8.434, 6.402, 17.666], [4.895, 3.017, 24.892], [8.484, 5.339, 19.559], [3.148, 2.973, 22.932], [6.456, 9.034, 19.329], [6.707, 2.676, 20.762], [8.397, 5.827, 24.944], [10.28, 6.562, 19.238], [1.415, 4.092, 21.284], [1.425, 6.737, 21.077], [8.447, 6.822, 21.003], [10.149, 8.23, 22.931], [6.649, 8.228, 22.927], [6.537, 7.788, 20.894], [10.15, 6.977, 24.516], [4.9, 5.826, 24.933], [6.631, 6.333, 19.377], [10.151, 2.98, 22.93], [8.402, 1.518, 21.008], [3.15, 6.972, 24.506], [3.15, 8.224, 22.923], [10.151, 1.723, 24.512], [6.651, 0.256, 23.12], [6.65, 1.721, 24.515], [3.171, 2.699, 20.848], [6.68, 1.1, 19.205], [8.401, 0.574, 24.938], [1.4, 9.638, 23.409], [3.15, 1.722, 24.516], [10.232, 7.89, 20.902], [4.981, 4.106, 21.042], [8.399, 8.269, 24.883], [3.109, 7.928, 20.773], [4.899, 8.267, 24.881], [8.402, 3.015, 24.885], [4.899, 4.384, 23.413], [6.65, 5.503, 23.122], [8.4, 4.39, 23.415], [1.228, 1.581, 21.005], [3.054, 3.976, 19.277], [8.396, 4.116, 21.307], [1.402, 8.267, 24.882], [4.901, 9.638, 23.409], [4.999, 1.58, 21.021], [8.348, 10.462, 19.501], [1.402, 5.826, 24.939], [10.168, 4.018, 19.319], [6.645, 2.977, 22.934], [10.373, 9.102, 19.292], [0.579, 9.221, 14.176], [6.883, 3.32, 17.031], [1.292, 8.069, 17.302], [1.79, 5.161, 15.44], [1.942, 2.851, 16.639], [6.208, 1.788, 16.332], [6.776, 7.735, 17.576], [5.142, 0.262, 15.818], [7.169, 3.776, 19.11], [1.084, 6.47, 14.132], [8.219, 7.323, 14.488], [3.178, 7.879, 17.251], [8.481, 9.046, 17.859], [5.376, 4.387, 17.526], [3.215, 9.106, 19.054], [4.364, 2.13, 12.537], [0.927, 5.287, 17.03], [6.787, 7.188, 15.546], [3.759, 9.127, 16.114], [9.92, 7.779, 17.612], [6.17, 9.547, 16.709], [4.882, 7.113, 17.8], [2.927, 6.498, 19.073], [10.422, 2.025, 16.82], [3.099, 1.068, 19.689], [7.477, 3.984, 15.34], [4.198, 0.977, 17.578]]}, "structure_after_r2SCAN": {"cell_angstrom": [10.5, 10.5, 30.0], "elements": "O O Si O Si Si Si O O O O Si O O O O O O O Si O Si O Si O Si Si O O Si O Si O O O O O Si O O Si O Si Si O O Si O O O O Si Si O O O Si O Si O O O O O O O O Si O Si Si O Hf O O Hf O Hf O O Hf O Hf O O O O O Hf Hf O O Hf O O O O Hf O O Hf O O O O O O O Hf Hf O O O O Hf O Hf O Hf Hf O O Hf Hf Hf O O Hf O O Hf O Hf O O O O Hf O Hf O O O O O Nb O Nb O O Zr Nb O O Nb Nb O O O O O O O Nb O O O Zr O O O", "tags": "011100011011011010010101011011011011110001000101111110110001100010011101221111111222212112211211212112111122122121222221122211212222211122112121111111111111111111111111111", "positions_angstrom": [[1.367, 3.552, 9.087], [10.352, 4.845, 10.886], [6.9, 4.882, 9.639], [2.97, 4.076, 14.035], [2.68, 0.043, 7.292], [1.785, 3.06, 7.591], [7.221, 2.867, 5.976], [5.931, 0.557, 13.918], [8.993, 9.81, 11.018], [1.906, 1.447, 7.524], [6.726, 8.466, 11.017], [4.031, 8.533, 12.223], [5.672, 4.278, 8.679], [8.54, 9.308, 14.041], [5.146, 7.443, 12.679], [3.459, 10.0, 8.638], [3.54, 1.204, 15.199], [0.466, 3.497, 6.666], [2.461, 7.602, 8.617], [2.966, 1.59, 16.669], [6.526, 1.433, 5.574], [1.246, 8.055, 13.391], [8.234, 2.994, 7.328], [7.412, 9.869, 10.651], [9.153, 5.465, 6.598], [6.442, 7.076, 11.773], [0.528, 1.334, 12.358], [6.089, 9.77, 6.808], [6.601, 0.629, 11.344], [5.349, 0.829, 12.442], [8.081, 5.749, 8.916], [0.058, 9.371, 10.935], [1.816, 1.902, 13.083], [5.876, 3.805, 6.189], [9.894, 0.54, 15.817], [0.424, 8.113, 11.926], [6.182, 5.849, 10.727], [1.072, 3.771, 10.636], [10.291, 7.312, 7.911], [7.688, 7.738, 7.386], [4.943, 3.433, 7.499], [9.81, 0.956, 13.295], [8.811, 6.591, 7.719], [9.366, 3.856, 6.446], [3.839, 0.305, 6.144], [3.65, 8.153, 10.709], [5.399, 0.698, 6.541], [2.417, 3.747, 11.478], [8.766, 3.754, 12.943], [7.717, 6.763, 12.678], [2.795, 8.367, 13.184], [9.046, 4.232, 14.507], [9.153, 3.834, 11.421], [5.242, 8.067, 8.598], [7.85, 3.778, 10.467], [10.323, 3.455, 15.112], [3.756, 8.474, 9.17], [8.5, 3.417, 5.056], [6.584, 8.789, 7.976], [4.371, 10.096, 12.127], [9.375, 5.793, 14.416], [1.533, 9.385, 6.995], [3.312, 3.668, 7.289], [7.314, 9.8, 9.025], [3.292, 6.368, 15.969], [0.505, 9.265, 9.388], [5.182, 1.82, 7.731], [9.82, 10.243, 14.426], [10.44, 2.559, 11.265], [3.023, 2.982, 12.87], [1.046, 8.33, 8.174], [0.96, 0.142, 11.395], [8.59, 9.783, 23.311], [5.092, 0.718, 24.838], [9.767, 7.905, 15.716], [1.522, 0.272, 19.436], [1.655, 9.491, 21.15], [4.89, 5.505, 19.139], [8.605, 9.495, 21.085], [4.996, 9.496, 21.154], [10.243, 2.803, 20.72], [10.338, 5.651, 23.029], [1.586, 4.532, 23.315], [3.34, 0.395, 23.026], [3.338, 5.642, 23.02], [10.226, 1.316, 18.958], [10.34, 0.4, 23.018], [8.81, 2.848, 17.295], [1.562, 5.353, 19.47], [6.84, 7.118, 24.411], [1.588, 0.717, 24.839], [4.941, 6.933, 20.816], [5.057, 0.278, 19.453], [1.585, 3.159, 24.789], [1.735, 0.746, 17.377], [8.62, 6.521, 17.584], [5.085, 3.16, 24.793], [8.666, 5.486, 19.468], [3.338, 3.116, 22.833], [6.642, 9.192, 19.235], [6.885, 2.821, 20.672], [8.587, 5.97, 24.845], [10.461, 6.705, 19.162], [1.595, 4.23, 21.186], [1.611, 6.884, 20.994], [8.635, 6.967, 20.912], [10.338, 8.374, 22.832], [6.839, 8.372, 22.828], [6.728, 7.936, 20.798], [10.34, 7.121, 24.417], [5.089, 5.969, 24.834], [6.821, 6.486, 19.291], [10.34, 3.124, 22.831], [8.58, 1.653, 20.901], [3.34, 7.115, 24.408], [3.339, 8.368, 22.824], [10.341, 1.867, 24.413], [6.841, 0.399, 23.021], [6.84, 1.865, 24.416], [3.349, 2.842, 20.755], [6.852, 1.26, 19.092], [8.59, 0.717, 24.839], [1.589, 9.782, 23.31], [3.34, 1.865, 24.417], [10.418, 8.04, 20.805], [5.169, 4.252, 20.952], [8.589, 8.412, 24.784], [3.29, 8.076, 20.685], [5.088, 8.41, 24.782], [8.591, 3.159, 24.786], [5.089, 4.527, 23.314], [6.84, 5.647, 23.023], [8.59, 4.534, 23.316], [1.408, 1.719, 20.906], [3.24, 4.134, 19.195], [8.582, 4.254, 21.209], [1.591, 8.411, 24.783], [5.09, 9.781, 23.31], [5.178, 1.721, 20.927], [8.516, 10.612, 19.403], [1.591, 5.97, 24.84], [10.357, 4.156, 19.225], [6.834, 3.12, 22.835], [10.574, 9.246, 19.192], [0.677, 9.37, 14.16], [7.031, 3.436, 16.972], [1.465, 8.187, 17.213], [1.965, 5.255, 15.411], [2.127, 3.004, 16.554], [6.378, 1.92, 16.198], [6.961, 7.869, 17.494], [5.302, 0.391, 15.731], [7.345, 3.926, 19.026], [1.262, 6.603, 14.139], [8.354, 7.4, 14.406], [3.356, 8.005, 17.179], [8.666, 9.17, 17.782], [5.543, 4.523, 17.452], [3.398, 9.252, 18.948], [4.43, 2.217, 12.417], [1.08, 5.401, 16.984], [6.952, 7.235, 15.49], [3.924, 9.25, 16.029], [10.102, 7.905, 17.519], [6.35, 9.658, 16.585], [5.065, 7.264, 17.735], [3.097, 6.655, 18.98], [10.574, 2.162, 16.767], [3.28, 1.235, 19.575], [7.64, 4.155, 15.316], [4.371, 1.11, 17.463]]}, "run_times": ["melt and quench of 2 cells with the learned potential PET-MAD, 64 runs (171 atoms): 4,089 to 6,558 s each on 4 vCPUs (AMD EPYC).", "r²SCAN relaxation, 128 runs (171 atoms): 105 to 1,025 s each on 16 vCPUs (AMD EPYC, Intel Xeon).", "HSE06 single point, 4 runs (171 atoms): 503 to 756 s each on 16 vCPUs (AMD EPYC)."]}